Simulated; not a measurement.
{"subject": "Segregation of N as an interstitial to the Σ3 (111)[1-10] symmetric tilt boundary of IrAl (CsCl type)", "series": ["Guests as interstitials at the Σ3 (111)[1-10] symmetric tilt boundary of IrAl (CsCl type), in which the guest changes", "N as an interstitial at the grain boundaries of IrAl (CsCl type), in which the boundary changes"], "method": "Plane-wave PAW r²SCAN, at a cutoff of 570 eV, with no spin–orbit coupling, zero-point energy or entropy. The periodic cell has 128 sites and one guest for every 0.62 nm² of the boundary, 8.5 Å from its images. Its size is fixed, and its second boundary, whose atoms are held, is 14.5 Å away. The learned potential PET-MAD proposed forms at the boundary from 49 starts. r²SCAN relaxed 3 of those forms, mostly the likeliest to be lowest. The perfect crystal, in a cell of 128 sites, was searched likewise. Throughout, the perfect crystal included, the guest is an added atom. It may prefer another sort of site, which isn't compared here. A guest beside a vacancy wasn't tried, and a large one may lie lower there. Relaxations ran to 0.015 eV/Å, looser than the program's default, on 6 k-points with a Gaussian smearing of 0.25 eV. Each energy is a single point on 32 k-points, at a smearing of 0.15 eV, with a search for lower electronic states, extrapolated to no smearing. In those the program solves a few k-points and interpolates to the rest, which isn't its default, and the search's trials take a coarser mesh. The other cells' meshes are about as dense. The other methods are such single points on r²SCAN's lowest structures, scaled to their own volume of IrAl: PBEsol (480 eV, lengths × 0.9984) and RPBE (480 eV, lengths × 1.0128). Neighbours are an element's atoms up to 1.25 times as far as its nearest. A segregation energy is a form's energy less that of the guest's lowest form in the perfect crystal, so a negative one means that the boundary binds it. The perfect crystal's lowest form was also relaxed in r²SCAN in a cell of 432 sites. That changes its lowest energy by -0.23 eV in r²SCAN, and the segregation energies count from there. PBEsol and RPBE take r²SCAN's change. Whether the guest would dissolve or precipitate isn't tested.", "known_errors": "In our tests on 6 cases in conducting compounds, twice the area moved the lowest segregation energy by 0.03 eV on average (3% of the mean size, and at most 0.05 eV), and the change in the work of separation by 0.02 eV on average (2% of the mean size, and at most 0.03 eV). Harder searches on other potentials found a form over 0.05 eV lower, in the bulk or at the boundary, in 1 of 20 random cases, and on the faces in 1 of 20. The wider cells were of NiAl, RuAl and TiN, the searches were in those, ZrN and TaN, and neither had a silicide or an antisite. An added guest in a conducting compound has many forms. Perfect IrAl is barely stable against vacancies, and in r²SCAN slightly unstable. ", "lab_check": "Too few measurements could be compared to pass or fail our segregation energies in conducting compounds. Against the only one, a loosely measured free energy in NiAl, r²SCAN bound the guest too strongly, by 438% of the measured size.", "clean_boundary": {"method": "r²SCAN", "crystal": "CsCl type", "sigma": 3, "disorientation_deg": 60.0, "energy_J_m2": 1.556, "excess_volume_A": 0.63, "work_of_separation_J_m2": 3.53, "roomiest_hole_radius_A": 2.11, "roomiest_hole_radius_in_the_bulk_A": 1.67, "repeat_in_coincidence_cells": 1, "found_by": "A search of 949 trials on interatomic potentials, ranked by the learned PET-MAD, varied the grains' slide, the boundary's number of atoms and its repeat, at the crystal's composition. r²SCAN relaxed the lowest candidates, and this is the lowest of those that ended soundly, or the simplest that ties with it."}, "in_the_perfect_crystal": [{"form": "interstitial", "r²SCAN": {"nearest_site_of_the_clean_cell_A": 1.62, "guest_to_neighbours_A": {"Al": [1.83, 1.83], "Ir": [1.96, 1.96]}, "guest_Voronoi_volume_A3": 8.7, "largest_move_of_the_host_A": 0.35, "guest_Bader_charge_e": -1.81}}], "at_the_boundary": [{"form": "interstitial, on the plane", "such_places_per_nm2": 38.65, "r²SCAN": {"nearest_site_of_the_clean_cell_A": 1.58, "guest_to_neighbours_A": {"Al": [1.89, 2.06, 2.06], "Ir": [2.08, 2.08]}, "guest_Voronoi_volume_A3": 10.2, "largest_move_of_the_host_A": 0.39, "guest_Bader_charge_e": -1.83, "segregation_energy_eV": -2.29}}, {"form": "interstitial, 1.1 Å from the plane", "such_places_per_nm2": 38.65, "r²SCAN": {"nearest_site_of_the_clean_cell_A": 1.54, "guest_to_neighbours_A": {"Al": [1.84, 1.86], "Ir": [2.12, 2.17, 2.17]}, "guest_Voronoi_volume_A3": 10.6, "largest_move_of_the_host_A": 0.34, "guest_Bader_charge_e": -1.66, "segregation_energy_eV": -1.51}}], "lowest_form": {"segregation_energy_eV": {"r²SCAN": -2.29, "PBEsol": -2.12, "RPBE": -1.99}, "agreement": "The methods agree on the sign. In r²SCAN, PBEsol and RPBE the boundary binds the guest. They span 0.30 eV, or 13% of the largest."}, "cohesion": {"method": "The cell is parted at the weakest cut that was found for the clean boundary (others may be as weak) by 13 Å of vacuum, with a dipole correction, and relaxed. The change in the work of separation is the guest's energy on the faces less that in its lowest form at the boundary (Rice and Wang's measure), so a positive one strengthens it and a negative one embrittles it. This is ideal brittle parting, with no plasticity, and it matters only as far as the guest gathers there. r²SCAN relaxed 3 of the potential's forms on the faces.", "lab_check": "Too few measurements could be compared to pass or fail our changes to cohesion in conducting compounds. r²SCAN had the right sign for 0 of 2 guests that mechanical tests find to strengthen NiAl's boundaries, or for 2 of 2 with the guest left where the cut finds it. No other compound was checked.", "doubts": ["Some of these results are doubtful; see the notes after them."], "with_the_guest_in_its_lowest_form_on_or_just_under_either_face": {"form": "added, 0.8 Å beyond the outermost plane of a face that ends in Ir", "r²SCAN": {"guest_to_neighbours_A": {"Ir": [1.95, 1.95], "Al": [2.02]}, "largest_move_of_the_host_A": 0.35, "guest_Bader_charge_e": -1.06, "change_in_work_function_eV": 0.2, "segregation_energy_eV": -2.68}, "change_in_work_of_separation_eV_per_guest": {"r²SCAN": -0.39, "PBEsol": -0.46, "RPBE": -0.44}, "at_this_coverage": {"r²SCAN": {"J_m2": -0.1, "percent_of_the_clean_work": -2.9}}, "agreement": "The methods agree on the sign. In r²SCAN, PBEsol and RPBE it lowers the work of separation of the boundary. They span 0.07 eV, or 15% of the largest."}, "with_the_guest_left_where_that_cut_finds_it": "the same form", "notes_on_the_results": {"doubts": ["So its faces are metastable, and the value of a guest that disturbs them is unsure by up to about 0.3 eV."]}}, "structure": {"about": "The lowest form at the boundary, relaxed in r²SCAN, in Å, from the guest outwards. The boundary is normal to z.", "cell": [[8.467, 0.0, 0.0], [4.234, 7.333, 0.0], [0.0, 0.0, 28.918]], "atoms": "N 0.00 0.00 0.00; Al 0.89 1.67 0.00; Al -1.15 0.10 -1.71; Al -1.15 0.10 1.71; Ir 1.03 -1.23 -1.32; Ir 1.03 -1.24 1.32; Al -1.36 -2.57 0.00; Ir -1.26 2.60 1.29; Ir -1.26 2.60 -1.29; Ir 0.91 1.27 2.98; Ir 0.91 1.27 -2.98; Al 3.06 0.06 1.99; Al 3.06 0.06 -1.99; Al -3.40 1.35 0.00; Ir -3.30 -1.16 -1.28; Ir -3.30 -1.16 1.28; Ir -1.21 -2.35 -2.96; Ir -1.21 -2.36 2.96; Al 0.92 -1.16 -3.80; Al 0.92 -1.16 3.80; Ir 3.00 2.50 1.32; Ir 3.00 2.50 -1.32; Al 0.88 -3.60 -2.00; Al 0.88 -3.60 2.00; Ir -3.29 1.29 -2.96; Ir -3.30 1.29 2.96; Al -1.19 2.50 3.79; Al -1.19 2.50 -3.79; Ir -1.20 0.07 -4.66; Ir -1.20 0.06 4.66; Al -3.31 -1.15 -3.79; Al -3.31 -1.15 3.79; Al -3.34 -3.59 -2.03; Al -3.34 -3.59 2.03; Al 3.04 2.51 3.80; Al 3.04 2.51 -3.80; Ir 3.04 0.07 -4.67; Ir 3.04 0.07 4.67; Al 0.92 1.29 -5.50; Al 0.92 1.28 5.50; Al -5.43 -2.34 0.00; Ir 0.92 -3.60 -4.68; Ir 0.92 -3.60 4.68; Al -1.19 -2.37 -5.49; Al -1.19 -2.38 5.49; Al -3.31 1.28 -5.49; Al -3.31 1.28 5.49; Ir 0.92 -1.16 -6.39; Ir 0.92 -1.16 6.39; Ir -5.42 -2.38 -3.01; Ir -5.42 -2.38 3.01; Ir -3.31 -3.60 -4.68; Ir -3.31 -3.60 4.68; Ir -1.20 2.51 -6.39; Ir -1.20 2.51 6.39; Ir -3.31 -1.16 -6.38; Ir -3.31 -1.16 6.39; Al -1.20 0.06 -7.22; Al -1.20 0.06 7.22; Ir 3.04 2.51 -6.39; Ir 3.04 2.51 6.39; Al 3.04 0.07 -7.24; Al 3.04 0.07 7.24; Al -5.42 -2.38 -5.51; Al -5.42 -2.38 5.51; Al 0.92 -3.60 -7.24; Al 0.92 -3.60 7.24; Ir 0.92 1.29 -8.09; Ir 0.92 1.28 8.09; Ir -1.20 -2.38 -8.09; Ir -1.19 -2.38 8.09; Al -3.31 -3.60 -7.24; Al -3.31 -3.60 7.24; Ir -3.31 1.29 -8.09; Ir -3.31 1.28 8.09; Al 0.92 -1.16 -8.97; Al 0.92 -1.16 8.97; Al -1.20 2.51 -8.97; Al -1.20 2.51 8.97; Al -3.31 -1.16 -8.97; Al -3.31 -1.16 8.97; Al 3.04 2.51 -8.97; Al 3.04 2.51 8.97; Ir -1.20 0.06 -9.80; Ir -1.20 0.06 9.80; Ir -5.43 -2.38 -8.09; Ir -5.43 -2.38 8.09; Ir 3.04 0.06 -9.80; Ir 3.04 0.06 9.80; Ir 0.92 -3.60 -9.80; Ir 0.92 -3.60 9.80; Al 0.92 1.28 -10.68; Al 0.92 1.28 10.68; Ir -3.31 -3.60 -9.80; Ir -3.31 -3.60 9.80; Al -1.20 -2.38 -10.68; Al -1.20 -2.38 10.68; Al -3.31 1.28 -10.68; Al -3.31 1.28 10.68; Ir 0.92 -1.16 -11.49; Ir 0.92 -1.16 11.49; Ir -1.20 2.51 -11.49; Ir -1.20 2.51 11.49; Ir -3.31 -1.16 -11.49; Ir -3.31 -1.16 11.49; Ir 3.04 2.51 -11.49; Ir 3.04 2.51 11.49; Al -5.43 -2.38 -10.68; Al -5.43 -2.38 10.68; Al -1.20 0.06 12.50; Al -1.20 0.06 -12.50; Al 3.04 0.06 12.50; Al 3.04 0.06 -12.50; Al 0.92 -3.60 12.50; Al 0.92 -3.60 -12.50; Ir 0.92 1.28 -13.17; Ir 0.92 1.28 13.17; Al -3.31 -3.60 12.50; Al -3.31 -3.60 -12.50; Ir -1.20 -2.38 -13.17; Ir -1.20 -2.38 13.17; Ir -3.31 1.28 -13.17; Ir -3.31 1.28 13.17; Ir -5.43 -2.38 -13.17; Ir -5.43 -2.38 13.17; Al 0.92 -1.16 -14.46; Al -1.20 2.51 -14.46; Al -3.31 -1.16 -14.46; Al 3.04 2.51 -14.46"}, "run_times": ["relaxations with the learned potential PET-MAD, which propose the guest's sites, 3 runs (128 atoms): 103 to 204 s each on 16 vCPUs (AMD EPYC).", "r²SCAN relaxation, 11 runs (128 to 129 atoms): 126 to 530 s each on 8 vCPUs (AMD EPYC).", "r²SCAN single point, with a search for lower electronic states, in the DFT code, 3 runs (128 to 129 atoms): 34 to 68 s each on one H200.", "r²SCAN single point, with a search for lower electronic states, in the DFT code, 4 runs (128 to 129 atoms): 288 to 832 s each on 16 vCPUs (AMD EPYC).", "PBEsol stresses of the perfect crystal, for its lattice, in the DFT code (2 atoms): 8 s on 16 vCPUs (AMD EPYC).", "PBEsol single point, with a search for lower electronic states, in the DFT code, 4 runs (128 to 129 atoms): 22 to 33 s each on one H200.", "PBEsol single point, with a search for lower electronic states, in the DFT code, 2 runs (128 to 129 atoms): 142 to 347 s each on 16 vCPUs (AMD EPYC).", "RPBE stresses of the perfect crystal, for its lattice, in the DFT code (2 atoms): 8 s on 16 vCPUs (AMD EPYC).", "RPBE single point, with a search for lower electronic states, in the DFT code, 3 runs (128 to 129 atoms): 26 to 33 s each on one H200.", "RPBE single point, with a search for lower electronic states, in the DFT code, 2 runs (128 to 129 atoms): 145 to 247 s each on 16 vCPUs (AMD EPYC, Intel Xeon).", "RPBE single point, with a search for lower electronic states, in the DFT code (128 atoms): 25 s on one H100.", "r²SCAN relaxation, 2 runs (128 to 433 atoms): 13 to 57 s each on one H100.", "r²SCAN relaxation, 4 runs (128 to 129 atoms): 284 to 413 s each on 16 vCPUs (AMD EPYC, Intel Xeon).", "r²SCAN single point, with a search for lower electronic states, in the DFT code, 4 runs (128 to 433 atoms): 49 to 104 s each on one H100."]}